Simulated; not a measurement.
{"formula": "Ho(NO3)3", "space_group": "P2_1/c", "property": "relaxed structure and formation energy", "method": {"name": "r²SCAN+rVV10", "program": "our DFT code", "known_error": "On layered crystals in our tests, it missed measured formation enthalpies by 0.08 eV per atom and volumes by 1.9% on average. Its competing phases and elements may have used any of our builds. Put on one zero, their energies agreed within 0.13 meV per atom in nine of ten, but about one magnetic run in fifty ended in another state."}, "notes": ["The hull is built from a list of measured and predicted phases of these elements, in the same method. Most of those were relaxed by a learned potential and then loosely by DFT, which in a few left the potential's cell as it was.", "A label such as N1 counts that element's sites, in the structure's order.", "The formation energy is relative to hcp Ho (taken without spin, though weak 5d moments would lower that metal by about 20 meV per atom in r²SCAN with 4f frozen), N₂ molecules and O₂ molecules.", "Our list of phases has no other structure of this formula, so none was compared.", "Ho is calculated as trivalent, with its 4f electrons held in the core, so their moment and levels are left out. Its PAW file is pslibrary's, regenerated with an added f projector that was set by agreement with VASP.", "Holding 4f in the core leaves false steps in formation energy from one lanthanide to the next. In our tests against measurement, and relative to La₂O₃, the sesquioxides in plain r²SCAN are bound too weakly by 0.4 eV for each Pr, 0.25 for Nd and 0.1 for Sm, and too strongly by up to 0.1 for Tb to Er and 0.2 for Tm. Gd's and Lu's, with 4f in the valence, are 0.15 and 0.2 too weak on that scale. The steps are smaller in alloys. The energy above the hull mostly cancels these steps. A frozen 4f shell overstates the lanthanides' contraction. In our r²SCAN tests against measured cells, insulators' volumes were typically 2% too large with Pr or Nd and 1 to 2% too small with Dy to Tm, against 0.5% too large with Y, La or Lu.", "The gap in r²SCAN+rVV10 is usually too narrow, but the 4f levels that are left out, above all Pr's and Tb's, can really lie inside a wide gap, and make the real one narrower still."], "values": {"formation_energy_eV_per_atom": -1.096, "energy_above_hull_meV_per_atom": 0, "band_gap_eV": 3.9, "gap_is_direct": true, "least_direct_gap_eV": 3.9, "density_g_per_cm3": 3.74, "volume_Å3_per_atom": 11.98, "magnetic_order_without_4f_moments": "none", "dimensions_of_bonding": 2, "is_polar": false, "nearest_neighbours_Å": {"N–O": 1.22, "Ho–O": 2.3}, "neighbours": {"Ho": "10 O at 2.30 to 2.66 Å", "N1, N2 and N3": "3 O at 1.22 to 1.30 Å", "O1, O2, O3, O4, O6, O7 and O8": "1 N at 1.24 to 1.26 Å and 1 Ho at 2.30 to 2.44 Å", "O5": "1 N at 1.30 Å and 2 Ho at 2.39 and 2.48 Å", "O9": "1 N at 1.22 Å and 1 Ho at 2.66 Å"}, "shortest_distances_of_other_pairs_Å": {"Ho–N": 2.78}, "lowest_mixture_of_other_formulas": [{"formula": "N2O4", "space_group": "Im-3", "share_of_atoms": 0.462, "formation_energy_eV_per_atom": -0.233, "structure_is_from": "the Materials Project"}, {"formula": "HoO(NO3)", "space_group": "Pcca", "share_of_atoms": 0.462, "formation_energy_eV_per_atom": -1.928, "structure_is_by_analogy": true}, {"formula": "O2", "space_group": "C2/m", "share_of_atoms": 0.077, "formation_energy_eV_per_atom": -0.068, "structure_is_from": "the Materials Project"}], "energy_above_that_mixture_meV_per_atom": -94}, "structure": {"cell": {"a": 10.841, "b": 6.059, "c": 9.498, "beta": 92.99}, "sites": [["Ho", "4e", 0.2373, 0.1787, 0.211], ["N", "4e", 0.0084, 0.1115, 0.6725], ["N", "4e", 0.2886, 0.73, 0.1952], ["N", "4e", 0.3841, 0.215, 0.9694], ["O", "4e", 0.0484, 0.2618, 0.0811], ["O", "4e", 0.0793, 0.0688, 0.7785], ["O", "4e", 0.0969, 0.5333, 0.8414], ["O", "4e", 0.2212, 0.6771, 0.6011], ["O", "4e", 0.2649, 0.232, 0.9557], ["O", "4e", 0.314, 0.5308, 0.1875], ["O", "4e", 0.3313, 0.6559, 0.7959], ["O", "4e", 0.4276, 0.1538, 0.0863], ["O", "4e", 0.4442, 0.2388, 0.3683]], "relaxed_in": "r²SCAN+rVV10", "before_relaxation": {"source": "a calculated one from the Materials Project", "space_group": "P2_1/c", "cell": {"a": 11.082, "b": 6.156, "c": 9.708, "beta": 93.18}, "sites": [["Ho", "4e", 0.2362, 0.1734, 0.2212], ["N", "4e", 0.008, 0.1232, 0.6666], ["N", "4e", 0.2902, 0.7256, 0.2094], ["N", "4e", 0.381, 0.2188, 0.9803], ["O", "4e", 0.0478, 0.2429, 0.0812], ["O", "4e", 0.077, 0.076, 0.7723], ["O", "4e", 0.0954, 0.5411, 0.8517], ["O", "4e", 0.2285, 0.6799, 0.6124], ["O", "4e", 0.2628, 0.2286, 0.9669], ["O", "4e", 0.3134, 0.5262, 0.2036], ["O", "4e", 0.3292, 0.6609, 0.811], ["O", "4e", 0.426, 0.1606, 0.0958], ["O", "4e", 0.4393, 0.2311, 0.3794]]}}, "notes_on_the_results": {"notes": ["DFT reaches this structure both by itself and after a learned potential has taken the relaxation's first steps. No distortion of lower symmetry was looked for, except any that an order of spins or orbitals brings, so the crystal may be unstable against one.", "Through its 10 O, Ho shares edges with 4 N, and corners with 2 Ho and 2 N. Through their 3 O, N1 and N2 each share an edge with 1 Ho, and a corner with 1 Ho. Through its 3 O, N3 shares edges with 2 Ho.", "The strongest bonds, judged by their lengths, form layers, and the shortest contact between those is O–O at 2.89 Å.", "The relaxed crystal is itself among the listed phases, one from the Materials Project, and the Materials Project or the COD lists a sample in its space group.", "No moments survive from a start with parallel spins.", "The band gap is direct, at Γ."]}, "run_times": {"relaxation_and_ground_state": ["The learned potential PET-OMat, first guess at the structure, which DFT may not use (52 atoms): 15 s on 4 vCPUs (AMD EPYC).", "Our DFT code, r²SCAN+rVV10 single point, 2 runs (52 atoms, spin-polarised): 19 s (18 k-points) and 20 s (16 k-points) on 16 vCPUs (AMD EPYC).", "Our DFT code, r²SCAN+rVV10 relaxation, 4 runs (52 atoms): from 15 s (12 k-points, 4 steps) to 32 s (16 k-points, 11 steps) on 16 vCPUs (AMD EPYC), summing to 96 s.", "Our DFT code, r²SCAN+rVV10 single point with band energies, 2 runs (52 atoms, 18 k-points): 10 s (bands at 5 k-points) and 28 s (bands at 66 k-points) on 16 vCPUs (AMD EPYC).", "Together these used 47 vCPU-minutes."]}}